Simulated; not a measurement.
{"stack_from_the_bottom_up": "Ru(0001) | about 7.5 C atoms per nm² | NiAl(110)", "subject": "The electrical resistance and the adhesion of a join that holds foreign atoms, such as an etch, a precursor or the air leaves, as at the floor of a via in a chip's wiring.", "series": ["Ru(0001) | about 7.5 C atoms per nm² | another conductor (what changes is that conductor, and with it the match of the lattices)", "NiAl(110) | about 7.5 C atoms per nm² | another conductor (what changes is that conductor, and with it the match of the lattices)", "About 7.5 foreign atoms per nm² between Ru(0001) and NiAl(110) (what changes is their element)"], "method": {"structure": "Plane-wave PAW r²SCAN in our DFT code, at 0 K, with a smooth cutoff centred on 480 eV and no spin–orbit coupling. The slab has 141 atoms and 82 Å², with vacuum beyond it and a dipole correction. Its crystals share one plane lattice, at which each bulk was relaxed along the normal. Each lead's outer planes keep that bulk's spacing, and the upper ones move as one block. The rest was relaxed with 10 k-points in the plane and 0.2 eV of Gaussian smearing, without spin.", "search": "The learned potentials PET-MAD-XS and PET-MAD proposed forms, in 1,800 relaxations and short anneals. Those varied each crystal's translation and twin, the foreign atoms' places, those of a compound's unlike atoms, and the number of each lead's atoms at its face (by whole formula units), which come from or go to its bulk. The first, independent searches ended 0.01, 0.14, 0.15 and 0.15 J/m² over PET-MAD's lowest, and others went on from their forms, so a lower one may well exist. r²SCAN relaxed 14 forms, and the lowest that kept both leads' crystals whole is given. The faces, their orientation and the repeat were chosen, and the foreign atoms were kept at the join and from forming a gas's molecules, so their loss wasn't tried.", "resistance": "Landauer transmission at zero bias between two semi-infinite perfect crystals, from plane-wave PAW DFT in our DFT code, in r²SCAN, PBEsol and LAK (the meta-GGA of Lebeda, Aschebrock and Kümmel), all on one structure. The junction's potential comes from a slab of 276 atoms, with about 15 Å or more of each crystal, k-points that span 38 Å or more, a Gaussian smearing of 0.1 eV and no search for lower electronic states. Each crystal's potential comes from a bulk run of its own. The plane waves fade out smoothly around 480 eV in r²SCAN, 390 eV in PBEsol and 570 eV in LAK. The conductance per area, G, is averaged over the electrons' energies at 300 K, with the atoms at rest, and is summed over 58 inequivalent k-points in r²SCAN, on a fixed mesh of 14×8. With G₁ and G₂ the perfect crystals' ballistic conductances, the specific resistance is 1/G − (1/G₁ + 1/G₂)/2, a formula that takes the arriving electrons' directions to be randomised. 1 fΩ m² is 10⁻¹⁵ Ω m².", "adhesion": "The work of separation is the least that was found for a cut at the join, with the foreign atoms free to take any place on either face, so a fast crack may need more. The leads' atoms only relax after each such move, though that can rebuild a face. None comes from or goes to the bulk on parting, so the faces keep any vacancies of the join. The potentials relaxed 1,420 partings, and r²SCAN their best 6. Those came from two independent searches, whose works differed by 0.09 J/m² (2.5%). They tried other places for the foreign atoms only in cuts that ran among them or within about a plane of the nearest, though then from any depth, and only relaxed the other cuts. Each half keeps the stack's plane lattice, and was shaken and relaxed by r²SCAN, with no other search for reconstructions. The energies are single points with 22 k-points and 0.15 eV of smearing, extrapolated to none, each with a search for lower electronic states, which tries other magnetic orders in r²SCAN only. PBEsol and RPBE use r²SCAN's structures, scaled evenly to their own mean volume of the two leads."}, "checks_and_errors": {"resistance": "This method missed its lab check. On sharp joins of 27 pairs of elemental metals, the main method differed from the resistances measured in cold, mostly sputtered multilayers by a factor of 1.8 on average, with 16 too high, and several off by over threefold. A magnet counted by a quarter of the sum of its two spins' resistances. Without the 4 pairs that mix most in those samples the mean factor was 1.6. Where two pairs' measurements differ by over 75%, it ordered them rightly 83% of the time. Through a layer of h-BN it was many orders of magnitude under the one measurement, whose transferred sheet may not have been in clean contact. We found no usable measurement for a conducting liner, a residue or a compound's join. As a second code, SIESTA with TBtrans repeated 88 of our smaller junctions in PBEsol, on the same structures and by the same formula. Of those, 53 had a liner or residue, and 81 were drawn at random. It gave no result on 2 more. It hadn't finished 2 more. Our DFT code's whole resistance differed from SIESTA's by a median 1.9%, and by at most 17%.", "adhesion": "Works of adhesion missed our lab check, on 12 similar pairs, nearly all with Cu. Clean cells at 0 K differed from the measurements, most of which were made hot, by 99% of their size on average (10 too high).", "our_tests_of_these_stacks": "In 12 stacks, longer leads with refined k-points moved the resistance by under 4%, but by 9% through graphene. In eight, denser k-points moved the work by under 1%. The structure is far less sure. Nearly tied forms have differed twofold in resistance. In ten such joins a repeat of 1.6 to 2 times the area, with nearly the same amount, changed the resistance by a median 11% and by up to 33%. It changed the work by a median 11% and by up to 43%, except that the weakest join's doubled. Those changes include any misses of the searches. In 12 drawn at random, a search of twice the effort from another seed ended over 0.01 J/m² lower twice and higher twice, by up to 0.09 J/m² (about 4% of a typical work). ", "limits": "A join with foreign atoms is in the lowest form that was found with the conductors' faces free to rearrange, and not as a process would leave it. Leads of one conductor are aligned or twinned, so their clean join has no ordinary grain boundary and little or no resistance, whereas two conductors' has its own. The repeat is too small for wide islands. Semilocal functionals can make an oxide or a halide conduct too well."}, "layers_in_r²SCAN": {"lower Ru": {"crystal": "hcp", "surface_cells": 13, "principal_strains_in_the_plane_percent": [0.4, -1.1], "strain_along_the_normal_percent": 0.2}, "C": {"atoms": {"C": 6}, "atoms_per_nm2": 7.3, "range_of_their_heights_A": 2.54}, "upper NiAl": {"crystal": "CsCl type", "surface_cells": 7, "principal_strains_in_the_plane_percent": [1.1, -0.4], "strain_along_the_normal_percent": -0.4, "least_angle_between_its_closest_rows_and_those_of_the_crystal_below_deg": 0}, "atoms_added_to_the_lower_and_the_upper_lead's_perfect_face": [0, 0]}, "resistance": {"by_method": {"r²SCAN": {"specific_resistance_fOhm_m2": 0.947, "conductance_per_fOhm_m2": 0.5782, "perfect_crystal's_ballistic_conductance_per_fOhm_m2": {"lower Ru": 1.69, "upper NiAl": 1.03}, "percent_of_channels_reflected": {"lower Ru": 65.8, "upper NiAl": 43.8}, "percent_that_must_reflect_for_want_of_a_channel_at_the_same_wavevector_of_this_cell": {"lower Ru": 39.0, "upper NiAl": 0.0}, "change_in_the_resistance_on_every_other_k_point_percent": 1.9}, "PBEsol": {"specific_resistance_fOhm_m2": 0.938, "conductance_per_fOhm_m2": 0.5817, "perfect_crystal's_ballistic_conductance_per_fOhm_m2": {"lower Ru": 1.68, "upper NiAl": 1.03}, "percent_of_channels_reflected": {"lower Ru": 65.4, "upper NiAl": 43.7}, "percent_that_must_reflect_for_want_of_a_channel_at_the_same_wavevector_of_this_cell": {"lower Ru": 39.0, "upper NiAl": 0.0}, "change_in_the_resistance_on_every_other_k_point_percent": 2.0}, "LAK": {"specific_resistance_fOhm_m2": 0.961, "conductance_per_fOhm_m2": 0.5734, "perfect_crystal's_ballistic_conductance_per_fOhm_m2": {"lower Ru": 1.7, "upper NiAl": 1.02}, "percent_of_channels_reflected": {"lower Ru": 66.2, "upper NiAl": 44.0}, "percent_that_must_reflect_for_want_of_a_channel_at_the_same_wavevector_of_this_cell": {"lower Ru": 40.0, "upper NiAl": 0.0}, "change_in_the_resistance_on_every_other_k_point_percent": 1.7}}, "range_across_methods_as_percent_of_their_mean": 2.4, "what_it_adds_to_a_via_of_10_by_10_nm_in_r²SCAN_ohm": 9.47}, "adhesion": {"the weakest cut": {"work_of_separation_J_m2": {"r²SCAN": 3.49, "PBEsol": 3.83, "RPBE": 2.86}, "C_atoms_on_each_half": {"lower": 6, "upper": 0}, "outer_layers_of_each_relaxed_half_ending_at_its_face": {"lower": "13 Ru / 13 Ru / 6 C", "upper": "7 Al + 7 Ni / 7 Al + 7 Ni / 7 Al + 7 Ni"}, "work_functions_of_the_parted_faces_in_r²SCAN_eV": {"lower half": 5.68, "upper half": 4.85}, "bonds_that_formed_on_parting": {"C-C": 1}}}, "other_low_forms": [{"r²SCAN_energy_over_the_given_form_J_m2": 0.001, "r²SCAN_specific_resistance_fOhm_m2": 0.941}, {"r²SCAN_energy_over_the_given_form_J_m2": 0.001, "r²SCAN_specific_resistance_fOhm_m2": 0.894}], "with_copper_for_comparison": {"Cu(111) | about 7.5 C atoms per nm² | Cu(111)": {"specific_resistance_fOhm_m2": {"r²SCAN": 0.567, "PBEsol": 0.557, "LAK": 0.581}, "work_of_separation_J_m2": {"r²SCAN": 2.4, "PBEsol": 2.69, "RPBE": 1.56}}}, "bonds_and_charges_in_r²SCAN": {"C": {"its_atoms": {"C": {"atoms": 6, "mean_bader_charge_e": -0.92}}, "their_neighbours": {"C-C": {"shortest_A": 2.65}, "C-Al": {"shortest_A": 2.18, "within_2.36_A": {"for_each_atom": 0.3, "mean_A": 2.21}}, "C-Ni": {"shortest_A": 1.87, "within_2.47_A": {"for_each_atom": 0.3, "mean_A": 1.89}}, "C-Ru": {"shortest_A": 1.95, "within_2.65_A": {"for_each_atom": 5.5, "mean_A": 2.05}}}, "the_leads'_atoms_within_its_range_of_heights": {"Ru": {"atoms": 13, "mean_bader_charge_e": -0.16}}, "the_leads'_atoms_that_it_touches_beyond_that_range": {"Ru": {"atoms": 10, "mean_bader_charge_e": 0.21}, "Ni": {"atoms": 2, "mean_bader_charge_e": -1.1}, "Al": {"atoms": 2, "mean_bader_charge_e": 2.04}}}, "the leads' deeper relaxed planes": {"lower Ru": {"Ru": {"atoms": 16, "mean_bader_charge_e": 0.01}}, "upper NiAl": {"Ni": {"atoms": 14, "mean_bader_charge_e": -1.9}, "Al": {"atoms": 14, "mean_bader_charge_e": 1.93}}}, "net_bader_charge_e_per_nm2": {"C": -6.7}}, "notes": ["From the bottom up, the repeat's layers of atoms around the C are 13 Ru / 13 Ru / 5 C / 13 Ru / 1 C / 7 Al + 7 Ni / 7 Al + 7 Ni, with 2.2, 1.3, 1.2, 1.3, 0.9 and 2.0 Å between their mean heights. The plane there that the fewest bonds between the leads' atoms cross has 49% as many as in the lower crystal, counting a bond as fading from 2.72 to 3.03 Å.", "On parting, 13 Ru of the leads moved by over 1 Å (up to 1.7), and the work includes whatever that rebuilding gains."], "structure": {"about": "The relaxed slab. Its first 26 atoms and its next 28 are perfect crystal, which the lower and the upper lead continue.", "cell_A": [[7.0848, 0.0, 0.0], [2.4468, 11.5406, 0.0], [0.0, 0.0, 33.0]], "atoms_A": [["Ru", 0.003, 0.0, 8.635], ["Ru", 6.562, 2.663, 8.635], ["Ru", 6.037, 5.327, 8.635], ["Ru", 5.512, 7.99, 8.635], ["Ru", 4.986, 10.653, 8.635], ["Ru", 2.014, 1.776, 8.635], ["Ru", 1.489, 4.439, 8.635], ["Ru", 8.048, 7.102, 8.635], ["Ru", 7.523, 9.765, 8.635], ["Ru", 4.551, 0.888, 8.635], ["Ru", 4.026, 3.551, 8.635], ["Ru", 3.5, 6.214, 8.635], ["Ru", 2.975, 8.878, 8.635], ["Ru", 3.465, 10.357, 6.5], ["Ru", 0.493, 1.479, 6.5], ["Ru", 7.052, 4.143, 6.5], ["Ru", 6.527, 6.806, 6.5], ["Ru", 6.001, 9.469, 6.5], ["Ru", 3.029, 0.592, 6.5], ["Ru", 2.504, 3.255, 6.5], ["Ru", 1.979, 5.918, 6.5], ["Ru", 8.538, 8.581, 6.5], ["Ru", 8.013, 11.244, 6.5], ["Ru", 5.041, 2.367, 6.5], ["Ru", 4.515, 5.03, 6.5], ["Ru", 3.99, 7.694, 6.5], ["Ni", 6.498, 5.977, 23.58], ["Ni", 1.751, 2.68, 23.58], ["Ni", 6.535, 10.923, 23.58], ["Ni", 1.787, 7.626, 23.58], ["Ni", 4.124, 4.328, 23.58], ["Ni", 6.462, 1.031, 23.58], ["Ni", 4.161, 9.274, 23.58], ["Al", 6.48, 3.504, 23.58], ["Al", 1.732, 0.207, 23.58], ["Al", 6.516, 8.45, 23.58], ["Al", 1.769, 5.153, 23.58], ["Al", 4.106, 1.855, 23.58], ["Al", 8.89, 10.099, 23.58], ["Al", 4.143, 6.801, 23.58], ["Ni", 7.667, 4.328, 25.597], ["Ni", 2.919, 1.031, 25.597], ["Ni", 7.703, 9.274, 25.597], ["Ni", 2.956, 5.977, 25.597], ["Ni", 5.293, 2.68, 25.597], ["Ni", 2.992, 10.923, 25.597], ["Ni", 5.329, 7.626, 25.597], ["Al", 0.564, 1.855, 25.597], ["Al", 5.348, 10.099, 25.597], ["Al", 7.685, 6.801, 25.597], ["Al", 2.937, 3.504, 25.597], ["Al", 5.275, 0.207, 25.597], ["Al", 2.974, 8.45, 25.597], ["Al", 5.311, 5.153, 25.597], ["Ru", 8.941, 10.118, 15.503], ["Ru", 6.019, 1.265, 15.379], ["Ru", 5.531, 3.829, 15.124], ["Ru", 4.932, 6.533, 15.286], ["Ru", 4.47, 9.078, 15.367], ["Ru", 1.496, 0.318, 15.476], ["Ru", 1.035, 3.049, 15.263], ["Ru", 7.506, 5.53, 15.257], ["Ru", 6.918, 8.348, 15.456], ["Ru", 6.52, 10.953, 15.455], ["Ru", 3.613, 2.178, 15.33], ["Ru", 3.056, 4.782, 15.129], ["Ru", 2.468, 7.323, 15.243], ["Ru", 7.033, -0.001, 12.935], ["Ru", 6.519, 2.738, 12.899], ["Ru", 6.015, 5.259, 12.885], ["Ru", 5.454, 8.033, 12.888], ["Ru", 5.027, 10.599, 12.926], ["Ru", 2.055, 1.852, 12.907], ["Ru", 1.544, 4.454, 12.915], ["Ru", 8.085, 7.056, 12.865], ["Ru", 7.476, 9.825, 12.94], ["Ru", 4.604, 0.904, 12.908], ["Ru", 4.042, 3.588, 12.999], ["Ru", 3.47, 6.195, 12.926], ["Ru", 3.001, 8.813, 12.885], ["Ru", 3.469, 10.361, 10.754], ["Ru", 0.499, 1.474, 10.75], ["Ru", 7.054, 4.144, 10.763], ["Ru", 6.519, 6.804, 10.731], ["Ru", 6.007, 9.471, 10.783], ["Ru", 3.035, 0.593, 10.75], ["Ru", 2.508, 3.256, 10.763], ["Ru", 1.983, 5.91, 10.758], ["Ru", 8.534, 8.59, 10.743], ["Ru", 8.021, 11.24, 10.79], ["Ru", 5.033, 2.371, 10.764], ["Ru", 4.512, 5.027, 10.752], ["Ru", 3.995, 7.682, 10.756], ["Ni", 3.022, 10.921, 17.711], ["Ni", 5.29, 7.659, 17.588], ["Ni", 7.508, 4.184, 17.519], ["Ni", 2.97, 0.986, 17.582], ["Ni", 7.657, 9.331, 17.692], ["Ni", 3.126, 6.123, 17.52], ["Ni", 5.256, 2.664, 17.482], ["Al", 2.953, 8.552, 17.447], ["Al", 5.326, 5.158, 17.391], ["Al", 0.536, 1.772, 17.471], ["Al", 5.333, 10.104, 17.522], ["Al", 7.696, 6.882, 17.448], ["Al", 2.896, 3.466, 17.454], ["Al", 5.31, 0.184, 17.561], ["Ni", 4.155, 9.27, 19.568], ["Ni", 6.526, 5.959, 19.469], ["Ni", 1.72, 2.707, 19.489], ["Ni", 6.536, 10.93, 19.588], ["Ni", 1.795, 7.615, 19.507], ["Ni", 4.096, 4.344, 19.453], ["Ni", 6.465, 1.048, 19.578], ["Al", 4.167, 6.813, 19.578], ["Al", 6.431, 3.49, 19.551], ["Al", 1.75, 0.228, 19.592], ["Al", 6.507, 8.439, 19.583], ["Al", 1.766, 5.16, 19.496], ["Al", 4.099, 1.869, 19.546], ["Al", 8.894, 10.099, 19.612], ["Ni", 5.324, 7.633, 21.583], ["Ni", 7.665, 4.336, 21.556], ["Ni", 2.933, 1.034, 21.58], ["Ni", 7.693, 9.274, 21.59], ["Ni", 2.942, 5.978, 21.559], ["Ni", 5.29, 2.679, 21.569], ["Ni", 3.0, 10.923, 21.596], ["Al", 5.306, 5.153, 21.537], ["Al", 0.574, 1.868, 21.566], ["Al", 5.344, 10.101, 21.58], ["Al", 7.678, 6.796, 21.544], ["Al", 2.936, 3.511, 21.534], ["Al", 5.28, 0.212, 21.581], ["Al", 2.964, 8.443, 21.57], ["C", 0.468, 1.547, 14.161], ["C", 1.793, 5.162, 16.632], ["C", 6.462, 6.821, 14.094], ["C", 3.436, 10.307, 14.226], ["C", 8.474, 8.618, 14.199], ["C", 3.119, 0.635, 14.204]]}, "run_times": ["r²SCAN relaxation of a bulk crystal, in our DFT code, 2 runs (2 atoms): 6 to 8 s each on 8 vCPUs (AMD EPYC).", "r²SCAN relaxation of the bulk crystals on their common plane lattice, in our DFT code (2 atoms): 73 s on 16 vCPUs (AMD EPYC).", "search for the stack's forms with the learned potentials PET-MAD-XS and PET-MAD, 7 runs (141 atoms): 1,406 to 4,580 s each on 16 vCPUs (AMD EPYC).", "r²SCAN relaxation of the stack, in our DFT code, 12 runs (140 to 141 atoms): 153 to 736 s each on 32 vCPUs (AMD EPYC, AMD EPYC 9755, Intel Xeon).", "r²SCAN single point of a strained bulk crystal, in our DFT code, 2 runs (2 atoms): 35 to 101 s each on 16 vCPUs (AMD EPYC, Intel Xeon).", "r²SCAN relaxation of the stack, in our DFT code, 2 runs (138 to 139 atoms): 257 to 535 s each on 16 vCPUs (AMD EPYC).", "r²SCAN single point, in our DFT code, 3 runs (141 atoms): 69 to 78 s each on one H100.", "search for the weakest cut with the learned potentials PET-MAD-XS and PET-MAD, 2 runs (141 atoms): 657 to 662 s each on 16 vCPUs (AMD EPYC).", "r²SCAN relaxation of one of the parted halves, in our DFT code, 12 runs (56 to 85 atoms): 39 to 772 s each on 16 vCPUs (AMD EPYC, Intel Xeon).", "r²SCAN single point, in our DFT code, 2 runs (70 to 71 atoms): 819 to 1,560 s each on 16 vCPUs (Intel Xeon).", "PBEsol relaxation of a bulk crystal, in our DFT code (2 atoms): 10 s on 16 vCPUs (AMD EPYC).", "PBEsol relaxation of a bulk crystal, in our DFT code (2 atoms): 8 s on 8 vCPUs (AMD EPYC).", "PBEsol single point, in our DFT code, 2 runs (70 to 71 atoms): 244 to 751 s each on 16 vCPUs (AMD EPYC, Intel Xeon).", "RPBE relaxation of a bulk crystal, in our DFT code (2 atoms): 13 s on 16 vCPUs (AMD EPYC).", "RPBE relaxation of a bulk crystal, in our DFT code (2 atoms): 11 s on 8 vCPUs (AMD EPYC).", "RPBE single point, in our DFT code, 2 runs (70 to 71 atoms): 754 to 799 s each on 16 vCPUs (Intel Xeon).", "PBEsol single point, in our DFT code (141 atoms): 524 s on 32 vCPUs (AMD EPYC).", "RPBE single point, in our DFT code (141 atoms): 572 s on 32 vCPUs (AMD EPYC).", "r²SCAN transmission in our DFT code, 3 runs (276 atoms): 2,876 to 3,744 s each on 32 vCPUs (Intel Xeon).", "PBEsol transmission in our DFT code (276 atoms): 111 s on one H100.", "LAK transmission in our DFT code (276 atoms): 201 s on one H100."]}